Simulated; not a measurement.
{"formula": "GaAl2Te3", "space_group": "C2/m", "property": "Bader charges", "method": {"name": "r²SCAN+rVV10, with Bader's analysis of the density", "program": "our DFT code", "known_error": "In our tests on over 100 crystals, our DFT code's and VASP's mean charges of an element differed by 0.01 e in the median, and by about 0.3 e at most, in perchlorates, where our DFT code's match a calculation with all the electrons."}, "notes": ["Sites are numbered by element in the order of the structure's list, and are given only where an element's atoms differ by 0.05 e or more.", "A Bader charge is not an oxidation state: in a salt it's usually smaller, and in an alloy it also counts how the atoms share the space.", "Our own script averages the atoms' charges, and gives any maximum of the density on a bond between two like atoms of a non-metal or metalloid to those atoms.", "The values leave out spin–orbit coupling.", "The remaining notes are on the crystal's structure and ground state.", "The gap in r²SCAN+rVV10 is typically 20 to 30% too narrow, by our tests."], "caution": "Some of these results are doubtful; see the notes after them.", "structure": {"cell": {"a": 17.83, "b": 4.091, "c": 10.64, "beta": 105.42}, "sites": [["Ga", "4i", 0.1438, 0, 0.4163], ["Al", "4i", 0.2448, 0, 0.2966], ["Al", "4i", 0.4352, 0, 0.9126], ["Te", "4i", 0.1559, 0, 0.0535], ["Te", "4i", 0.1571, 0, 0.673], ["Te", "4i", 0.4546, 0, 0.6713]], "relaxed_in": "r²SCAN+rVV10", "starting_structure": "a calculated one from the Open Quantum Materials Database"}, "values": {"mean_charges_e": {"Ga": 0.03, "Al": null, "Te": -1.08}, "charges_of_unlike_sites_e": {"Te1": -1.34, "Te2": -1.07, "Te3": -0.82}, "mean_basin_volumes_Å3": {"Ga": 22.7, "Al": 10.4, "Te": 46.8}, "electrons_outside_the_atoms_per_formula_unit": null}, "ground_state": {"method": "r²SCAN+rVV10", "program": "our DFT code", "energy_above_hull_meV_per_atom": 2, "magnetic_order": "none"}, "notes_on_the_results": {"notes": ["The density has maxima away from the nuclei, whose 0.36 electrons per formula unit belong to no atom.", "Some are so faint that a small change of the density could remove them. Al has +1.78 e with them and about +1.60 without, so its charge is not settled."]}, "run_times": {"this_property": ["Our DFT code, r²SCAN+rVV10 single point with Bader charges (12 atoms, 120 k-points): 16 s on 16 vCPUs (AMD EPYC)."]}}